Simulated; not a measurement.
{"subject": "A step of wet etching: the Si–N bond of SiF₃–N(CH₃)₂, attacked in water by H₃O⁺ (hydrolysis), with 3 further water molecules", "context": "The cluster is a free molecule that stands for one site of SiCN, with no lattice to hold it. The etchant is met in acid baths. Clusters and etchants are crossed systematically, so this needn't be a workable etch, and one step's rate isn't a film's etch rate.", "cluster_smiles": "C[N:2](C)[Si:1](F)(F)F", "etchant_smiles": "[OH3+:3]", "numbered_atoms": "1 is the centre, 2 leaves it, and 3 or an atom like it attacks. Protons on N, O, S and halogens are free to move, so the names are of the starting forms.", "total_charge": 1, "method": {"search": "A learned potential (OrbMol-v2), with a correction for the solvent that we fitted to DFT, searched at random for the complexes, intermediates and saddles, with protons passing directly or by way of the other molecules. It kept only paths on which the named etchant breaks the named bond, though a water may bind the centre too, and which leave the cluster's other bonds whole. So an attack by another of the molecules, on another bond or on a capping group may be faster. Most of that search ran on a quicker network that we taught to copy the potential, which then refined the lowest. All structures are closed shells, so no path by way of radicals, or of the solid's own electrons and holes, was searched.", "structures_and_vibrations": "B3LYP-D4 in PySCF, in a C-PCM continuum of water with SMD's radii (but at least 2 Å for metals), then converged the lowest candidates, followed each saddle downhill to both its ends by relaxations in short steps, and gave the vibrations, by differences of its forces. Its basis is def2-SVP on H to F, and def2-TZVP on heavier atoms without the main groups' f functions, with diffuse functions on N, chalcogens and halogens. Every structure, vibration and energy here is from DFT or beyond. ", "energies": "Final energies are single points by PySCF, in the def2-TZVPD basis with density fitting, in SMD's continuum of water at 25 °C, with SMD18's radii for Br and I and at least 2 Å for each metal. Elements past Kr have def2's scalar-relativistic core potentials, and there is no other relativity, no spin–orbit coupling and no counterpoise correction. The second continuum is C-PCM, with 1.2 times the van der Waals radii (1.32 Å for H, and at least 2.4 Å for metals) and no surface tensions. The values in a vacuum are on the same structures. There most ions with two or more negative charges don't bind their last electrons, which only the basis holds in. CCSD(T) is a composite estimate of its basis limit in a vacuum, with ωB97M-V's solvation energy added: Hartree–Fock in quadruple zeta, MP2's correlation extrapolated from triple and quadruple zeta (both by PySCF), and Psi4's DLPNO-CCSD(T) less its local MP2 in triple zeta, with its normal cut-offs, but for a tight one on pairs and looser ones on triples. The bases are jun-cc-pV(n+d)Z for H, B to F and Al to Cl, cc-pwCVnZ for the d block, and aug-cc-pwCVnZ less its highest diffuse shell for the heavier p block, with core potentials from Cu on. The d block's outer cores and the heavier p block's d shells are correlated, and other cores are frozen. On 14 small reactions of ours, the local approximation was 0.014 eV (0.6% of their mean size) from canonical CCSD(T) on average, and at most 0.04 eV (3%), and bound every complex a little too weakly.", "charges_and_bond_orders": "Charges, Wiberg's bond orders (both in intrinsic atomic orbitals) and frontier levels are ωB97M-V's in SMD. Atoms are numbered by their lines in that point's own structure, and angles are in degrees.", "free_energies": "A free energy adds to each method's energy the zero-point and thermal terms of a rigid rotor and harmonic oscillator, with Grimme's free-rotor entropy for soft modes, at 1 mol/L. Each state is the lowest arrangement that was found for it, with no symmetry number or entropy of conformers, so values are for one bond. Changes of conformer and of hydrogen bonds, the moves of protons away from an intermediate's centre or within the reactants' and products' complexes, and a metal's uptake of water are all taken to be fast.", "barriers_and_rates": "The barrier is the largest rise in free energy along the path, from the separate reactants, their complex, or any intermediate that is reached before that rise's top. B3LYP-D4, with estimated thermal terms, judges which minima off the path are so reached. But where such a minimum seemed deep enough to raise the barrier, and its way in lay within about 30 kJ/mol of that top, ωB97M-V at 25 °C settles it for all methods. Every method's barrier is along the path that is lowest by ωB97M-V, which needn't be its own lowest. Rates are Eyring's, with no tunnelling or recrossing. The continuum is that of pure water at 25 °C at every temperature, which is a rough stand-in for a hot or concentrated bath, and its own entropy is counted in the energy. Bringing molecules together costs a gas's entropy here, so a barrier from the separate reactants probably grows too fast with temperature, by roughly 15 kJ/mol in 100 K, and these rates give no reliable activation energy."}, "known_errors": "These calculations missed their check against measurements, in every method. On 31 measured rates of molecules in water, ωB97M-V's barriers are 13 kJ/mol (17%) off on average, which is over a hundredfold in rate. It orders 49 of 53 clearly different pairs of molecules' rates rightly, but its differences are about as far off as the measured ones are large. Against 19 etch rates of Si, Ge and their compounds, each taken as one site's barrier, it's 27 kJ/mol (30%) off, and orders only 16 of 21 clear pairs rightly, so it doesn't predict selectivities. Its 22 activation energies are 30 kJ/mol (51%) too low on average. No molecule tested an oxidation, fluoride's attack on Si, or any bond of Si or Ge but Si–O, and nothing tested HfO₂, ZrO₂, a low-k film or any III–V compound but AlN. For Si–N bonds, ωB97M-V's barriers are 38 kJ/mol (40%) too low on average against six etch rates of silicon nitride, and they wrongly make it faster than silica in dilute HF. Water's own path also runs in such a bath, so a barrier above water's doesn't mean that this etchant slows the step. In our own tests, three new searches in place of the one, with an earlier and less thorough way of following them up, moved 102 barriers by 4 kJ/mol (6%) on average, 13 of them by over 10, and by at most 26. Converging and vibrating the structures again in a triple-zeta basis on every atom moved 21 smaller cases' barriers by 1.2 kJ/mol (1.4%) on average, and by at most 4. The forces leave out the grid's response. Adding it, on a finer grid, moved 34 structures' free energies by 0.3 kJ/mol on average (0.4% of a typical barrier), and by at most 3.", "separate_reactants": {"about": "The zero of every level is the cluster alone at 1 mol/L, and the etchant together with its waters at 1 mol/L, each in the continuum.", "cluster": {"centre": "Si4", "centre's_charge": 2.07, "centre's_neighbours": [{"atoms": "Si4–N2", "group": "N(C)(C), which leaves", "length_ang": 1.66, "bond_order": 0.86, "charge": -0.74, "hydrogen_bonds_accepted": 0}, {"atoms": "Si4–F5", "group": "F", "length_ang": 1.602, "bond_order": 0.64, "charge": -0.58, "hydrogen_bonds_accepted": 0, "angle_from_the_leaving_atom": 117}, {"atoms": "Si4–F6", "group": "F", "length_ang": 1.594, "bond_order": 0.65, "charge": -0.57, "hydrogen_bonds_accepted": 0, "angle_from_the_leaving_atom": 112}, {"atoms": "Si4–F7", "group": "F", "length_ang": 1.594, "bond_order": 0.65, "charge": -0.57, "hydrogen_bonds_accepted": 0, "angle_from_the_leaving_atom": 112}], "highest_filled_eV": -9.391, "lowest_empty_eV": 0.84}, "etchant_with_its_waters": {"molecules": "H₃O⁺ + 3 H₂O", "highest_filled_eV": -12.24, "imaginary_modes_counted_as_real_per_cm": ["30i"]}}, "mechanism": "associative: the centre takes a new group, and the bond breaks afterwards", "lowest_path_found": [{"point": "the reactants' complex", "molecules": "SiC₂H₆NF₃ + H₃O⁺ + 3 H₂O", "free_energy_at_25_C_kJ_per_mol": {"ωB97M-V": 39.6, "PBE0-D3(BJ)": 34.6, "r²SCAN-D4": 31.6, "LC-ωPBE-D3(BJ)": 40.8, "CCSD(T)": 41.0, "ωB97M-V in C-PCM": 45.2}, "energy_without_thermal_terms_by_ωB97M-V_kJ_per_mol": -24.5, "centre": "Si4", "centre's_charge": 2.08, "centre's_neighbours": [{"atoms": "Si4–N2", "group": "N(C)(C), which leaves", "length_ang": 1.691, "bond_order": 0.78, "charge": -0.72, "hydrogen_bonds_accepted": 1}, {"atoms": "Si4–F5", "group": "F", "length_ang": 1.586, "bond_order": 0.67, "charge": -0.56, "hydrogen_bonds_accepted": 0, "angle_from_the_leaving_atom": 110}, {"atoms": "Si4–F6", "group": "F", "length_ang": 1.586, "bond_order": 0.67, "charge": -0.56, "hydrogen_bonds_accepted": 0, "angle_from_the_leaving_atom": 110}, {"atoms": "Si4–F7", "group": "F", "length_ang": 1.592, "bond_order": 0.66, "charge": -0.56, "hydrogen_bonds_accepted": 0, "angle_from_the_leaving_atom": 116}]}, {"point": "saddle 1", "what": "Between the two ends of its descents, Si4–O11 forms and H25 moves from O11 to O8.", "unstable_mode_per_cm": "65i", "that_mode_mostly_changes": ["Si4–O11"], "free_energy_at_25_C_kJ_per_mol": {"ωB97M-V": 46.7, "PBE0-D3(BJ)": 49.2, "r²SCAN-D4": 42.6, "LC-ωPBE-D3(BJ)": 52.9, "CCSD(T)": 43.0, "ωB97M-V in C-PCM": 45.9}, "energy_without_thermal_terms_by_ωB97M-V_kJ_per_mol": -20.4, "centre": "Si4", "centre's_charge": 2.12, "centre's_neighbours": [{"atoms": "Si4–N2", "group": "NH(C)(C), which leaves", "length_ang": 1.777, "bond_order": 0.62, "charge": -0.56, "hydrogen_bonds_accepted": 0}, {"atoms": "Si4–F5", "group": "F", "length_ang": 1.568, "bond_order": 0.7, "charge": -0.54, "hydrogen_bonds_accepted": 0, "angle_from_the_leaving_atom": 110}, {"atoms": "Si4–F6", "group": "F", "length_ang": 1.576, "bond_order": 0.69, "charge": -0.55, "hydrogen_bonds_accepted": 0, "angle_from_the_leaving_atom": 107}, {"atoms": "Si4–F7", "group": "F", "length_ang": 1.568, "bond_order": 0.7, "charge": -0.54, "hydrogen_bonds_accepted": 0, "angle_from_the_leaving_atom": 111}, {"atoms": "Si4–O11", "group": "OH₂", "length_ang": 3.208, "bond_order": 0.04, "charge": -0.77, "hydrogen_bonds_accepted": 1, "angle_from_the_leaving_atom": 84}]}, {"point": "intermediate 1", "what": "an adduct", "molecules": "SiC₂H₈NOF₃ + H₃O⁺ + 2 H₂O", "free_energy_at_25_C_kJ_per_mol": {"ωB97M-V": -36.4, "PBE0-D3(BJ)": -32.9, "r²SCAN-D4": -39.7, "LC-ωPBE-D3(BJ)": -36.6, "CCSD(T)": -35.0, "ωB97M-V in C-PCM": -23.5}, "energy_without_thermal_terms_by_ωB97M-V_kJ_per_mol": -117.0, "centre": "Si4", "centre's_charge": 2.01, "centre's_neighbours": [{"atoms": "Si4–N2", "group": "NH(C)(C), which leaves", "length_ang": 1.953, "bond_order": 0.45, "charge": -0.49, "hydrogen_bonds_accepted": 0}, {"atoms": "Si4–F5", "group": "F", "length_ang": 1.672, "bond_order": 0.56, "charge": -0.62, "hydrogen_bonds_accepted": 0, "angle_from_the_leaving_atom": 178}, {"atoms": "Si4–F6", "group": "F", "length_ang": 1.627, "bond_order": 0.6, "charge": -0.59, "hydrogen_bonds_accepted": 0, "angle_from_the_leaving_atom": 88}, {"atoms": "Si4–F7", "group": "F", "length_ang": 1.625, "bond_order": 0.6, "charge": -0.59, "hydrogen_bonds_accepted": 0, "angle_from_the_leaving_atom": 88}, {"atoms": "Si4–O9", "group": "OH", "length_ang": 1.665, "bond_order": 0.69, "charge": -0.86, "hydrogen_bonds_accepted": 1, "angle_from_the_leaving_atom": 89}]}, {"point": "saddle 2", "what": "Between the two ends of its descents, Si4–N2 breaks and H21 moves from O9 to N2.", "unstable_mode_per_cm": "198i", "that_mode_mostly_changes": ["N2–H21"], "free_energy_at_25_C_kJ_per_mol": {"ωB97M-V": 13.2, "PBE0-D3(BJ)": 13.5, "r²SCAN-D4": 7.1, "LC-ωPBE-D3(BJ)": 17.5, "CCSD(T)": 14.7, "ωB97M-V in C-PCM": 18.9}, "energy_without_thermal_terms_by_ωB97M-V_kJ_per_mol": -50.8, "centre": "Si4", "centre's_charge": 2.12, "centre's_neighbours": [{"atoms": "Si4–N2", "group": "NH(C)(C), which leaves", "length_ang": 2.862, "bond_order": 0.08, "charge": -0.53, "hydrogen_bonds_accepted": 1}, {"atoms": "Si4–F5", "group": "F", "length_ang": 1.584, "bond_order": 0.66, "charge": -0.56, "hydrogen_bonds_accepted": 0, "angle_from_the_leaving_atom": 77}, {"atoms": "Si4–F6", "group": "F", "length_ang": 1.591, "bond_order": 0.65, "charge": -0.57, "hydrogen_bonds_accepted": 0, "angle_from_the_leaving_atom": 176}, {"atoms": "Si4–F7", "group": "F", "length_ang": 1.586, "bond_order": 0.66, "charge": -0.56, "hydrogen_bonds_accepted": 0, "angle_from_the_leaving_atom": 77}, {"atoms": "Si4–O9", "group": "OH", "length_ang": 1.616, "bond_order": 0.77, "charge": -0.87, "hydrogen_bonds_accepted": 1, "angle_from_the_leaving_atom": 71}], "other_changing_bonds": [{"atoms": "N2–H21", "length_ang": 2.015, "bond_order": 0.05}], "other_imaginary_modes_counted_as_real_per_cm": ["37i"]}, {"point": "the products' complex", "molecules": "SiH₃O₂F₃ + C₂H₈N⁺ + 2 H₂O", "free_energy_at_25_C_kJ_per_mol": {"ωB97M-V": -86.8, "PBE0-D3(BJ)": -83.1, "r²SCAN-D4": -88.8, "LC-ωPBE-D3(BJ)": -86.8, "CCSD(T)": -87.8, "ωB97M-V in C-PCM": -87.6}, "energy_without_thermal_terms_by_ωB97M-V_kJ_per_mol": -164.4, "centre": "Si4", "centre's_charge": 2.04, "centre's_neighbours": [{"atoms": "Si4–N2", "group": "NH₂(C)(C), which leaves", "length_ang": 4.002, "bond_order": 0, "charge": -0.33, "hydrogen_bonds_accepted": 0}, {"atoms": "Si4–F5", "group": "F", "length_ang": 1.67, "bond_order": 0.56, "charge": -0.63, "hydrogen_bonds_accepted": 0}, {"atoms": "Si4–F6", "group": "F", "length_ang": 1.625, "bond_order": 0.6, "charge": -0.6, "hydrogen_bonds_accepted": 0}, {"atoms": "Si4–F7", "group": "F", "length_ang": 1.625, "bond_order": 0.6, "charge": -0.6, "hydrogen_bonds_accepted": 0}, {"atoms": "Si4–O10", "group": "OH", "length_ang": 1.655, "bond_order": 0.71, "charge": -0.89, "hydrogen_bonds_accepted": 1}, {"atoms": "Si4–O11", "group": "OH₂", "length_ang": 1.839, "bond_order": 0.44, "charge": -0.72, "hydrogen_bonds_accepted": 0}]}], "barrier": {"at_25_C_kJ_per_mol": {"ωB97M-V": 60.9, "PBE0-D3(BJ)": 49.5, "r²SCAN-D4": 56.8, "LC-ωPBE-D3(BJ)": 63.3, "CCSD(T)": 58.8, "ωB97M-V in C-PCM": 63.1}, "range_over_the_methods_kJ_per_mol": 13.8, "that_range_as_percent_of_ωB97M-V's_barrier": 23, "by_ωB97M-V_it_runs": "from intermediate 3, a side well that is reached more easily than that top, to saddle 2", "its_parts_by_ωB97M-V_kJ_per_mol": {"energy_in_a_vacuum": 62.7, "the_continuum": 21.2, "zero_point_energy": -12.9, "thermal_enthalpy": 5.1, "minus_T_times_entropy": -15.2}, "the_same_rise_by_the_structures'_B3LYP-D4_kJ_per_mol": 50.9}, "rates": [{"celsius": 25, "barrier_by_ωB97M-V_kJ_per_mol": 60.9, "log10_of_the_rate_per_second_with_1_mol_per_L_of_etchant": {"ωB97M-V": 2.1, "PBE0-D3(BJ)": 4.1, "r²SCAN-D4": 2.8, "LC-ωPBE-D3(BJ)": 1.7, "CCSD(T)": 2.5, "ωB97M-V in C-PCM": 1.7}}, {"celsius": 80, "barrier_by_ωB97M-V_kJ_per_mol": 59.1, "log10_of_the_rate_per_second_with_1_mol_per_L_of_etchant": {"ωB97M-V": 4.1, "PBE0-D3(BJ)": 4.1, "r²SCAN-D4": 4.7, "LC-ωPBE-D3(BJ)": 3.6, "CCSD(T)": 4.4, "ωB97M-V in C-PCM": 3.8}}, {"celsius": 160, "barrier_by_ωB97M-V_kJ_per_mol": 71.2, "log10_of_the_rate_per_second_with_1_mol_per_L_of_etchant": {"ωB97M-V": 4.4, "PBE0-D3(BJ)": 4.1, "r²SCAN-D4": 4.9, "LC-ωPBE-D3(BJ)": 3.6, "CCSD(T)": 4.8, "ωB97M-V in C-PCM": 4.5}}], "another_path": {"mechanism": "associative: the centre takes a new group, and the bond breaks afterwards", "points": ["the reactants' complex", {"point": "saddle 3", "what": "Between the two ends of its descents, Si4–O10 forms.", "unstable_mode_per_cm": "74i", "that_mode_mostly_changes": ["Si4–O10"], "free_energy_at_25_C_kJ_per_mol": {"ωB97M-V": 48.7, "PBE0-D3(BJ)": 51.6, "r²SCAN-D4": 44.7, "LC-ωPBE-D3(BJ)": 55.4, "CCSD(T)": 44.6, "ωB97M-V in C-PCM": 48.1}, "energy_without_thermal_terms_by_ωB97M-V_kJ_per_mol": -18.8, "centre": "Si4", "centre's_charge": 2.12, "centre's_neighbours": [{"atoms": "Si4–N2", "group": "NH(C)(C), which leaves", "length_ang": 1.775, "bond_order": 0.62, "charge": -0.56, "hydrogen_bonds_accepted": 0}, {"atoms": "Si4–F5", "group": "F", "length_ang": 1.577, "bond_order": 0.69, "charge": -0.55, "hydrogen_bonds_accepted": 0, "angle_from_the_leaving_atom": 108}, {"atoms": "Si4–F6", "group": "F", "length_ang": 1.57, "bond_order": 0.7, "charge": -0.54, "hydrogen_bonds_accepted": 0, "angle_from_the_leaving_atom": 110}, {"atoms": "Si4–F7", "group": "F", "length_ang": 1.569, "bond_order": 0.7, "charge": -0.54, "hydrogen_bonds_accepted": 0, "angle_from_the_leaving_atom": 111}, {"atoms": "Si4–O10", "group": "OH₂", "length_ang": 3.188, "bond_order": 0.04, "charge": -0.78, "hydrogen_bonds_accepted": 1, "angle_from_the_leaving_atom": 82}]}, {"point": "intermediate 2", "what": "an adduct", "molecules": "SiC₂H₉NOF₃⁺ + 3 H₂O", "free_energy_at_25_C_kJ_per_mol": {"ωB97M-V": -23.9, "PBE0-D3(BJ)": -21.2, "r²SCAN-D4": -30.8, "LC-ωPBE-D3(BJ)": -22.7, "CCSD(T)": -26.6, "ωB97M-V in C-PCM": -26.8}, "energy_without_thermal_terms_by_ωB97M-V_kJ_per_mol": -99.4, "centre": "Si4", "centre's_charge": 2.04, "centre's_neighbours": [{"atoms": "Si4–N2", "group": "NH(C)(C), which leaves", "length_ang": 1.929, "bond_order": 0.48, "charge": -0.48, "hydrogen_bonds_accepted": 0}, {"atoms": "Si4–F5", "group": "F", "length_ang": 1.616, "bond_order": 0.61, "charge": -0.59, "hydrogen_bonds_accepted": 0, "angle_from_the_leaving_atom": 89}, {"atoms": "Si4–F6", "group": "F", "length_ang": 1.614, "bond_order": 0.62, "charge": -0.58, "hydrogen_bonds_accepted": 0, "angle_from_the_leaving_atom": 90}, {"atoms": "Si4–F7", "group": "F", "length_ang": 1.616, "bond_order": 0.61, "charge": -0.58, "hydrogen_bonds_accepted": 0, "angle_from_the_leaving_atom": 89}, {"atoms": "Si4–O11", "group": "OH₂", "length_ang": 1.76, "bond_order": 0.54, "charge": -0.73, "hydrogen_bonds_accepted": 0, "angle_from_the_leaving_atom": 176}], "imaginary_modes_counted_as_real_per_cm": ["63i"]}, {"point": "saddle 4", "what": "Between the two ends of its descents, H23 moves from O10 to O11.", "unstable_mode_per_cm": "502i", "that_mode_mostly_changes": ["O10–H23", "O11–H23"], "free_energy_at_25_C_kJ_per_mol": {"ωB97M-V": -24.6, "PBE0-D3(BJ)": -23.9, "r²SCAN-D4": -34.8, "LC-ωPBE-D3(BJ)": -24.9, "CCSD(T)": -24.4, "ωB97M-V in C-PCM": -25.2}, "energy_without_thermal_terms_by_ωB97M-V_kJ_per_mol": -92.2, "note": "By ωB97M-V, with the thermal terms, it lies under a neighbouring minimum, and so is no barrier from that side.", "centre": "Si4", "centre's_charge": 2.03, "centre's_neighbours": [{"atoms": "Si4–N2", "group": "NH(C)(C), which leaves", "length_ang": 1.948, "bond_order": 0.47, "charge": -0.48, "hydrogen_bonds_accepted": 0}, {"atoms": "Si4–F5", "group": "F", "length_ang": 1.621, "bond_order": 0.61, "charge": -0.59, "hydrogen_bonds_accepted": 0, "angle_from_the_leaving_atom": 88}, {"atoms": "Si4–F6", "group": "F", "length_ang": 1.622, "bond_order": 0.61, "charge": -0.59, "hydrogen_bonds_accepted": 0, "angle_from_the_leaving_atom": 88}, {"atoms": "Si4–F7", "group": "F", "length_ang": 1.621, "bond_order": 0.61, "charge": -0.59, "hydrogen_bonds_accepted": 0, "angle_from_the_leaving_atom": 88}, {"atoms": "Si4–O10", "group": "OH", "length_ang": 1.727, "bond_order": 0.59, "charge": -0.79, "hydrogen_bonds_accepted": 1, "angle_from_the_leaving_atom": 177}], "other_changing_bonds": [{"atoms": "O10–H23", "length_ang": 1.221, "bond_order": 0.4}, {"atoms": "O11–H23", "length_ang": 1.192, "bond_order": 0.43}], "other_imaginary_modes_counted_as_real_per_cm": ["5i"]}, "intermediate 1", "saddle 2", "the products' complex"], "barrier_at_25_C_kJ_per_mol": {"ωB97M-V": 60.9, "PBE0-D3(BJ)": 51.6, "r²SCAN-D4": 56.8, "LC-ωPBE-D3(BJ)": 63.3, "CCSD(T)": 58.8, "ωB97M-V in C-PCM": 63.1}}, "other_minima": [{"point": "intermediate 3", "what": "an adduct", "molecules": "SiC₂H₁₁NO₂F₃⁺ + 2 H₂O", "free_energy_at_25_C_kJ_per_mol": {"ωB97M-V": -47.6, "PBE0-D3(BJ)": -36.0, "r²SCAN-D4": -49.7, "LC-ωPBE-D3(BJ)": -45.8, "CCSD(T)": -44.1, "ωB97M-V in C-PCM": -44.2}, "energy_without_thermal_terms_by_ωB97M-V_kJ_per_mol": -134.7, "centre": "Si4", "centre's_charge": 1.95, "centre's_neighbours": [{"atoms": "Si4–N2", "group": "NH(C)(C), which leaves", "length_ang": 1.943, "bond_order": 0.47, "charge": -0.47, "hydrogen_bonds_accepted": 0}, {"atoms": "Si4–F5", "group": "F", "length_ang": 1.654, "bond_order": 0.54, "charge": -0.62, "hydrogen_bonds_accepted": 0, "angle_from_the_leaving_atom": 94}, {"atoms": "Si4–F6", "group": "F", "length_ang": 1.668, "bond_order": 0.53, "charge": -0.63, "hydrogen_bonds_accepted": 0, "angle_from_the_leaving_atom": 89}, {"atoms": "Si4–F7", "group": "F", "length_ang": 1.655, "bond_order": 0.56, "charge": -0.62, "hydrogen_bonds_accepted": 0, "angle_from_the_leaving_atom": 93}, {"atoms": "Si4–O10", "group": "OH₂", "length_ang": 1.842, "bond_order": 0.45, "charge": -0.69, "hydrogen_bonds_accepted": 0, "angle_from_the_leaving_atom": 175}, {"atoms": "Si4–O11", "group": "OH₂", "length_ang": 1.879, "bond_order": 0.41, "charge": -0.69, "hydrogen_bonds_accepted": 0, "angle_from_the_leaving_atom": 86}], "imaginary_modes_counted_as_real_per_cm": ["19i"]}], "ways_into_side_wells": [{"from": "intermediate 1", "to": "intermediate 3", "point": "saddle 5", "what": "Between the two ends of its descents, Si4–O11 forms and H18 moves from O8 to O10.", "unstable_mode_per_cm": "85i", "that_mode_mostly_changes": ["Si4–O11"], "free_energy_at_25_C_kJ_per_mol": {"ωB97M-V": -0.8, "PBE0-D3(BJ)": 7.7, "r²SCAN-D4": -4.4, "LC-ωPBE-D3(BJ)": 2.6, "CCSD(T)": 1.5, "ωB97M-V in C-PCM": 3.6}, "energy_without_thermal_terms_by_ωB97M-V_kJ_per_mol": -80.6, "centre": "Si4", "centre's_charge": 1.99, "centre's_neighbours": [{"atoms": "Si4–N2", "group": "NH(C)(C), which leaves", "length_ang": 1.912, "bond_order": 0.51, "charge": -0.49, "hydrogen_bonds_accepted": 0}, {"atoms": "Si4–F5", "group": "F", "length_ang": 1.664, "bond_order": 0.54, "charge": -0.63, "hydrogen_bonds_accepted": 0, "angle_from_the_leaving_atom": 86}, {"atoms": "Si4–F6", "group": "F", "length_ang": 1.663, "bond_order": 0.55, "charge": -0.62, "hydrogen_bonds_accepted": 0, "angle_from_the_leaving_atom": 89}, {"atoms": "Si4–F7", "group": "F", "length_ang": 1.623, "bond_order": 0.61, "charge": -0.59, "hydrogen_bonds_accepted": 0, "angle_from_the_leaving_atom": 105}, {"atoms": "Si4–O10", "group": "OH", "length_ang": 1.692, "bond_order": 0.67, "charge": -0.81, "hydrogen_bonds_accepted": 1, "angle_from_the_leaving_atom": 143}, {"atoms": "Si4–O11", "group": "OH₂", "length_ang": 2.988, "bond_order": 0.05, "charge": -0.8, "hydrogen_bonds_accepted": 0, "angle_from_the_leaving_atom": 65}], "other_changing_bonds": [{"atoms": "O8–H18", "length_ang": 1.057, "bond_order": 0.59}, {"atoms": "O10–H18", "length_ang": 1.432, "bond_order": 0.23}]}], "net_reaction": {"about": "That bond's reaction with the neutral reagent, between separate molecules in the continuum with no explicit water, each at 1 mol/L but for water, which is pure. Against eight measured equilibria, ωB97M-V's net reactions are 28 kJ/mol (109%) too favourable for the four in which HF replaces a borate's OH, and 6 (47%) off on average for the rest.", "smiles": "CN(C)[Si](F)(F)F + O >> CNC + O[Si](F)(F)F", "free_energy_at_25_C_kJ_per_mol": {"ωB97M-V": -48.0, "PBE0-D3(BJ)": -46.5, "r²SCAN-D4": -52.1, "LC-ωPBE-D3(BJ)": -43.3, "CCSD(T)": -49.2, "ωB97M-V in C-PCM": -43.1}, "energy_without_thermal_terms_by_ωB97M-V_kJ_per_mol": -35.3}, "other_saddles_or_held_points": {"about": "These are the structures' own B3LYP-D4 energies, with no thermal terms, above the reactants' complex. None is on the paths above.", "list": [{"between": ["intermediate 3", "intermediate 2"], "is_a_saddle": true, "energy_kJ_per_mol": -35.5, "changing_bonds_ang": ["Si–O 3.03"]}, {"between": ["the products' complex", "intermediate 3"], "is_a_saddle": true, "energy_kJ_per_mol": 18.3, "changing_bonds_ang": ["N–Si 2.94", "N–H 1.90"]}, {"between": ["the reactants' complex", "an adduct"], "is_a_saddle": true, "energy_kJ_per_mol": 32.4, "changing_bonds_ang": ["Si–O 2.26"]}, {"between": ["intermediate 1", "an adduct"], "is_a_saddle": true, "energy_kJ_per_mol": 33.0, "changing_bonds_ang": ["N–H 1.61", "O–H 1.04", "O–H 1.21", "O–H 1.20"]}]}, "starts_in_the_search": 8435, "series": ["SiF₃ bound to N, in which what changes is the group that leaves", "SiF₃–N(CH₃)₂ with each etchant"], "structures_ang": {"the separate cluster": ["C -0.325 1.297 -0.690", "N -0.006 0.086 0.069", "C 1.265 0.148 0.796", "Si -0.873 -1.321 -0.084", "F -0.450 -2.320 -1.263", "F -0.768 -2.225 1.226", "F -2.416 -1.037 -0.366", "H -1.297 1.203 -1.193", "H 0.445 1.496 -1.456", "H -0.371 2.165 -0.011", "H 1.251 0.993 1.505", "H 1.438 -0.775 1.367", "H 2.110 0.291 0.101"], "the reactants' complex": ["C 2.028 -0.646 -1.710", "N 0.755 0.090 -1.526", "C 0.781 1.442 -2.131", "Si -0.688 -0.788 -1.617", "F -1.906 0.096 -1.117", "F -0.606 -2.083 -0.705", "F -1.099 -1.304 -3.066", "O -2.239 -0.704 2.227", "O -1.282 1.833 1.677", "O 0.965 0.775 1.141", "O 0.438 -1.336 2.453", "H 2.259 -0.782 -2.779", "H 1.976 -1.629 -1.223", "H 2.841 -0.070 -1.242", "H 0.959 1.388 -3.218", "H -0.167 1.963 -1.945", "H 1.593 2.022 -1.668", "H -2.709 -1.100 1.475", "H -1.753 1.003 1.933", "H -2.813 -0.861 2.994", "H -1.299 2.399 2.465", "H 0.098 1.302 1.360", "H 0.854 -0.113 1.668", "H 0.895 0.524 0.164", "H 0.664 -2.156 1.986", "H -0.546 -1.264 2.404"], "saddle 1": ["C -1.404 0.498 -1.553", "N -0.215 -0.402 -1.314", "C 0.564 -0.643 -2.585", "Si -0.691 -1.916 -0.517", "F -1.377 -1.608 0.860", "F -1.757 -2.609 -1.450", "F 0.533 -2.888 -0.383", "O 1.351 1.247 0.133", "O -0.413 0.264 3.378", "O -0.504 2.411 1.677", "O 1.399 -0.970 1.724", "H -1.023 1.441 -1.961", "H -1.912 0.685 -0.598", "H -2.084 0.021 -2.269", "H -0.068 -1.174 -3.306", "H 1.462 -1.227 -2.349", "H 0.849 0.337 -2.984", "H 0.698 1.794 0.653", "H 0.441 0.174 -0.686", "H 1.892 1.860 -0.387", "H 0.281 -0.242 2.890", "H -0.014 0.487 4.233", "H -1.365 2.403 1.231", "H -0.548 1.674 2.339", "H 1.704 -0.188 1.217", "H 2.202 -1.430 2.010"], "intermediate 1": ["C 0.822 -0.402 -1.237", "N -0.540 -0.722 -0.725", "C -1.454 -1.022 -1.864", "Si -0.568 -2.069 0.689", "F -0.600 -3.257 1.865", "F 0.058 -3.115 -0.388", "F -2.183 -1.893 0.750", "O 2.649 2.351 0.471", "O 0.377 -1.057 1.613", "O 0.562 1.549 1.713", "O -1.513 1.980 0.240", "H 1.213 -1.269 -1.785", "H 1.488 -0.164 -0.402", "H 0.760 0.459 -1.916", "H -1.122 -1.939 -2.366", "H -1.426 -0.186 -2.577", "H -2.476 -1.151 -1.492", "H 2.902 1.712 -0.216", "H 3.427 2.421 1.049", "H -1.468 2.707 -0.403", "H 0.631 -1.417 2.479", "H 1.410 1.860 1.219", "H 0.549 0.540 1.702", "H -0.904 0.145 -0.302", "H -2.345 2.111 0.724", "H -0.248 1.828 1.161"], "saddle 2": ["C 0.596 2.014 0.702", "N 0.712 1.836 -0.748", "C 0.079 2.913 -1.515", "Si 0.679 -0.826 -1.798", "F 1.156 0.030 -3.042", "F 0.558 -2.316 -2.342", "F 1.852 -0.882 -0.732", "O -1.173 -0.440 2.891", "O -0.787 -0.473 -1.216", "O -1.675 -1.941 0.893", "O 0.050 -3.819 0.824", "H -0.465 1.970 0.997", "H 1.005 2.983 1.046", "H 1.130 1.203 1.219", "H 0.463 3.914 -1.240", "H 0.251 2.753 -2.589", "H -1.009 2.905 -1.335", "H -0.987 -2.713 0.874", "H -0.955 -0.943 3.693", "H 0.948 -3.450 0.775", "H -0.752 0.461 -0.906", "H -1.484 -1.389 0.088", "H -1.464 -1.348 1.714", "H 1.705 1.815 -0.988", "H -0.389 0.106 2.712", "H -0.043 -4.360 0.023"], "the products' complex": ["C 0.348 -1.786 -1.504", "N 0.693 -1.345 -0.131", "C 1.240 -2.408 0.746", "Si -1.394 1.600 1.596", "F -2.299 1.403 2.987", "F -2.491 2.622 0.970", "F -0.134 2.180 2.443", "O 2.131 1.169 -0.038", "O -1.453 1.402 -2.206", "O -1.448 0.001 1.171", "O -0.390 1.947 0.095", "H -0.418 -2.569 -1.444", "H 1.250 -2.179 -1.991", "H -0.037 -0.925 -2.063", "H 2.158 -2.806 0.297", "H 0.493 -3.206 0.846", "H 1.459 -1.972 1.729", "H 1.368 -0.559 -0.180", "H 2.673 1.363 0.744", "H 2.621 1.537 -0.791", "H -1.927 0.555 -2.183", "H -2.125 2.058 -2.452", "H -1.947 -0.571 1.775", "H -0.805 1.730 -0.805", "H 0.580 1.690 0.070", "H -0.148 -0.928 0.319"], "saddle 3": ["C 0.128 -1.916 1.948", "N 0.457 -0.743 1.056", "C -0.112 0.544 1.597", "Si 2.194 -0.655 0.702", "F 2.971 -0.964 2.039", "F 2.574 -1.761 -0.346", "F 2.610 0.785 0.240", "O -0.213 2.414 -1.649", "O -0.995 -1.195 -1.127", "O 1.112 0.085 -2.205", "O -2.560 1.094 -0.868", "H 0.533 -1.737 2.951", "H -0.965 -1.998 1.988", "H 0.552 -2.831 1.516", "H 0.051 1.342 0.866", "H -1.187 0.389 1.747", "H 0.368 0.787 2.553", "H -0.400 3.038 -2.366", "H -1.087 2.039 -1.398", "H -0.094 -0.939 0.135", "H -0.317 -0.853 -1.758", "H -1.653 -0.464 -1.066", "H 0.715 0.987 -2.117", "H 1.510 0.054 -3.087", "H -2.830 1.271 0.047", "H -3.362 1.227 -1.398"], "intermediate 2": ["C 3.193 1.482 0.972", "N 2.329 0.306 1.294", "C 2.044 0.250 2.758", "Si 0.762 0.174 0.177", "F 1.734 0.030 -1.105", "F 0.362 -1.218 0.888", "F 0.219 1.550 0.829", "O -3.841 -1.455 -1.947", "O -1.153 -1.651 -2.575", "O -3.021 0.445 -0.116", "O -0.633 0.170 -0.896", "H 3.449 1.470 -0.093", "H 2.648 2.402 1.217", "H 4.110 1.428 1.574", "H 1.472 -0.657 2.985", "H 2.995 0.235 3.307", "H 1.468 1.138 3.045", "H -4.443 -1.165 -2.652", "H -2.136 -1.662 -2.472", "H -4.253 -2.254 -1.579", "H -0.751 -0.568 -1.614", "H -0.988 -1.407 -3.499", "H -3.454 -0.186 -0.741", "H -3.412 1.313 -0.305", "H 2.886 -0.529 1.075", "H -1.585 0.360 -0.527"], "saddle 4": ["C 2.458 -0.038 -2.599", "N 1.053 0.387 -2.333", "C 0.128 -0.204 -3.342", "Si 0.487 0.127 -0.487", "F 0.650 -1.468 -0.732", "F 1.690 1.119 -0.043", "F -0.899 0.887 -0.851", "O -0.860 1.717 2.801", "O -2.621 -0.317 3.607", "O 0.038 -0.185 1.151", "O -1.426 -1.924 1.950", "H 2.530 -1.126 -2.478", "H 3.133 0.461 -1.895", "H 2.728 0.234 -3.628", "H 0.463 0.079 -4.349", "H 0.144 -1.297 -3.246", "H -0.888 0.170 -3.174", "H -0.214 0.591 1.725", "H -1.272 2.486 2.373", "H -0.229 2.089 3.438", "H -2.541 -0.516 4.553", "H -2.048 0.469 3.454", "H -0.669 -1.112 1.515", "H -0.926 -2.624 2.402", "H -1.936 -1.410 2.663", "H 1.026 1.404 -2.476"], "intermediate 3": ["C -0.617 -1.231 -1.991", "N 0.479 -0.245 -1.784", "C 0.766 0.487 -3.050", "Si 0.320 0.886 -0.212", "F -1.232 0.416 0.116", "F 1.944 1.240 -0.335", "F -0.153 2.203 -1.094", "O -0.967 0.966 3.357", "O -0.789 -1.666 2.506", "O 0.280 1.868 1.346", "O 0.848 -0.630 0.765", "H -1.543 -0.695 -2.228", "H -0.756 -1.824 -1.081", "H -0.351 -1.893 -2.826", "H 1.031 -0.239 -3.831", "H -0.126 1.046 -3.355", "H 1.600 1.181 -2.893", "H -0.249 1.523 2.172", "H -1.030 -0.001 3.178", "H -1.882 1.285 3.405", "H -1.576 -2.080 2.115", "H -0.406 -2.336 3.095", "H 1.126 2.237 1.649", "H 1.748 -0.638 1.131", "H 0.217 -1.063 1.430", "H 1.320 -0.798 -1.586"], "saddle 5": ["C -1.047 -0.397 -2.670", "N 0.079 -0.152 -1.717", "C 1.374 -0.100 -2.451", "Si -0.332 1.243 -0.474", "F -1.445 0.180 0.159", "F 0.999 2.085 -1.011", "F -1.419 2.181 -1.230", "O -0.827 0.805 3.246", "O -0.149 -1.652 3.050", "O -0.039 1.788 1.100", "O 1.262 -1.019 0.653", "H -1.119 0.450 -3.363", "H -1.985 -0.507 -2.116", "H -0.839 -1.317 -3.232", "H 1.489 -1.037 -3.013", "H 1.368 0.748 -3.145", "H 2.198 0.008 -1.739", "H -0.521 1.235 2.330", "H -0.604 -0.199 3.214", "H -1.793 0.899 3.327", "H -0.882 -2.268 2.876", "H 0.313 -2.011 3.826", "H 0.686 2.423 1.209", "H 2.216 -1.138 0.760", "H 0.869 -1.276 1.511", "H 0.147 -0.973 -1.100"]}, "run_times": ["search by a learned potential (OrbMol-v2) plus a model of solvation (26 atoms): 820 s on 32 vCPUs (AMD EPYC).", "convergence of saddles, with the descents to their ends, by B3LYP-D4 in C-PCM water, in PySCF, 9 runs (26 atoms): 292 to 785 s each on 8 vCPUs (AMD EPYC).", "relaxation of the lowest candidates by B3LYP-D4 in C-PCM water, in PySCF, 6 runs (26 atoms): 211 to 450 s each on 8 vCPUs (AMD EPYC, Intel Xeon).", "vibrations by B3LYP-D4 in C-PCM water, in PySCF, 10 runs (26 atoms): 629 to 1,106 s each on 16 vCPUs (AMD EPYC, Intel Xeon).", "def2-TZVPD single points in PySCF, in four functionals in SMD water, and in ωB97M-V also in C-PCM and a vacuum, 19 runs (3 to 26 atoms): 18 to 1,391 s each on 4 vCPUs (AMD EPYC, Intel Xeon).", "search by a learned potential (OrbMol-v2) plus a model of solvation, 3 runs (13 atoms): 23 to 310 s each on 16 vCPUs (AMD EPYC, Intel Xeon).", "relaxation of the lowest candidates by B3LYP-D4 in C-PCM water, in PySCF, 5 runs (3 to 13 atoms): 16 to 107 s each on 4 vCPUs (AMD EPYC, Intel Xeon).", "vibrations by B3LYP-D4 in C-PCM water, in PySCF, 5 runs (3 to 13 atoms): 7 to 306 s each on 4 vCPUs (AMD EPYC, Intel Xeon).", "search by a learned potential (OrbMol-v2) plus a model of solvation, 3 runs (3 to 10 atoms): 10 to 93 s each on 4 vCPUs (AMD EPYC)."]}